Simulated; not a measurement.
{"formula": "Zn2MnSe3", "space_group": "Cc", "property": "dielectric response", "method": {"name": "r²SCAN finite displacements for the vibrations and the Born charges, by forces and Berry phases, and PBEsol+U (U = 3.9 eV on Mn) perturbation theory for the electronic permittivity, at 0 K, in its magnetic order and averaged over that order's domains", "program": "dft", "known_error": "In our tests on magnetic insulators, nearly all with a U, PBEsol's electronic permittivity on its own structures was typically 17% above the measured one (17 crystals, whose mean errors ran from 5 to 40%), and in CrN, where it stood in as it does here, both permittivities were about 35% above those of one measured film."}, "notes": ["The indices and the reflectance, at normal incidence, hold well below the gap and above the vibrations, and the polarisability is by Clausius and Mossotti's relation. A single permittivity is a mean over directions, and the single index and the reflectance follow from the mean electronic permittivity. The principal indices are listed lowest first, and the birefringence is their spread.", "Tensors have x along a and y in the plane of a and b, and a Born tensor is that of the atom at its site's listed position, with a row for each direction of the field. An element's sites are numbered in the structure's order.", "The listed frequencies are harmonic, at Γ and transverse, with each degenerate set given once. Stability away from Γ wasn't calculated.", "The static permittivity is for a cell that keeps its shape, so it leaves out any part from a piezoelectric strain.", "The remaining notes are on the crystal's structure and ground state.", "r²SCAN can choose the wrong magnetic order, or give one to a crystal that really has none."], "caution": "Some of these results are doubtful; see the notes after them.", "values": {"static_permittivity": 9.81, "electronic_permittivity": 6.89, "ionic_permittivity": 2.92, "refractive_index": 2.62, "principal_refractive_indices": [2.622, 2.624, 2.628], "birefringence": 0.006, "reflectance_below_the_gap": 0.201, "electronic_polarisability_Å3_per_formula_unit": 22.3, "static_permittivity_tensor": [[9.81, 0, 0.02], [0, 9.79, 0], [0.02, 0, 9.82]], "electronic_permittivity_tensor": [[6.88, 0, 0], [0, 6.88, 0], [0, 0, 6.91]], "born_charges_e": [{"site": "Zn1", "mean": 2.07, "tensor": [[2.08, 0.02, -0.03], [-0.02, 2.06, -0.01], [-0.02, -0.01, 2.08]]}, {"site": "Zn2", "mean": 2.08, "tensor": [[2.07, 0.01, 0.03], [-0.04, 2.08, 0], [0.02, 0.02, 2.08]]}, {"site": "Mn", "mean": 1.86, "tensor": [[1.85, 0.01, 0.03], [0, 1.88, -0.06], [0.02, 0.02, 1.85]]}, {"site": "Se1", "mean": -2.01, "tensor": [[-2.03, -0.01, -0.01], [0.01, -1.99, 0.01], [0.02, 0.01, -2.01]]}, {"site": "Se2", "mean": -2.01, "tensor": [[-2.0, 0, -0.02], [0.01, -2.03, -0.02], [-0.03, -0.02, -2.0]]}, {"site": "Se3", "mean": -1.99, "tensor": [[-1.97, 0.02, 0], [0.02, -2.0, 0], [-0.01, 0, -2.0]]}], "infrared_active_frequencies_cm-1": [52, 52, 65, 67, 72, 75, 90, 91, 94, 94, 160, 161, 164, 164, 166, 190, 191, 193, 194, 199, 201, 203, 203, 204, 207, 208, 210, 220, 223, 225, 226, 227, 227], "permittivity_that_each_adds": [0.0, 0.0, 0.0, 0.01, 0.0, 0.02, 0.01, 0.01, 0.0, 0.0, 0.0, 0.01, 0.0, 0.0, 0.01, 0.09, 0.05, 0.03, 0.1, 0.53, 0.16, 0.48, 0.19, 0.34, 0.16, 0.02, 0.19, 0.24, 0.0, 0.06, 0.11, 0.08, 0.01], "other_optical_frequencies_cm-1": [], "highest_polar_longitudinal_frequency_cm-1": 249}, "structure": {"cell": {"a": 7.024, "b": 12.175, "c": 6.989, "beta": 109.31}, "sites": [["Zn", "4a", -0.0001, 0.0835, -0.0004], ["Zn", "4a", 0, 0.2474, 0.5], ["Mn", "4a", 0.0007, 0.4165, 0.9994], ["Se", "4a", 0.1184, 0.0822, 0.3721], ["Se", "4a", 0.1285, 0.2461, 0.8731], ["Se", "4a", 0.1297, 0.412, 0.3807]], "relaxed_in": "r²SCAN", "starting_structure": "a calculated one from the Alexandria database"}, "ground_state": {"method": "r²SCAN", "program": "dft", "energy_above_hull_meV_per_atom": 10, "magnetic_order": "antiferromagnetic"}, "notes_on_the_results": {"notes": ["Those differ slightly, which adds to the error of any difference between the runs, and can by itself fail a check.", "Perturbation theory here doesn't take r²SCAN with spin, so the electronic permittivity is PBEsol+U's, on the same structure. HSE06 gave no electronic permittivity. The response to a field didn't converge with the k-points of our usual mesh, and no finer one was run. So PBEsol stood in for HSE06, with a U of 3.9 eV on Mn. In our tests PBEsol+U's value was 8 to 34% above HSE06's in seven magnets, and 81% in one with a narrow gap, so it doesn't compare well with another crystal's in HSE06.", "Of the 2.92 that the ions add to the mean permittivity, 0.53 comes from the vibration at 199 cm⁻¹ (kinetic energy 51% Se and 48% Zn), 0.48 from that at 203 cm⁻¹ (52% Se and 45% Zn) and 0.34 from that at 204 cm⁻¹ (54% Se and 38% Zn). The lowest vibration that adds 0.1 or more is at 194 cm⁻¹ (51% Se and 46% Zn), and adds 0.10. The polar vibrations' mean frequency, weighted by what each adds and taken over inverse squares, is 205 cm⁻¹. That leaves out those under 190 cm⁻¹, which together add only 0.08.", "The lowest optical vibration's kinetic energy is 51% Se, 33% Zn and 16% Mn, and the highest one's 51% Se and 45% Mn.", "For comparison, the crystal was relaxed again and calculated wholly in PBEsol, with a U of 3.9 eV on Mn. Its volume there is 0.4% smaller. Its gap on the k-mesh is then 1.55 eV. That gives a mean electronic permittivity of 6.87 and a static one of 9.62, with the lowest vibration at 49 cm⁻¹. That relaxation, and any run in PBEsol with phonons or Berry phases, count in this record's times, but not in its values.", "The remaining notes are on the crystal's structure and ground state.", "Without a U, the gap in r²SCAN of a compound with moments on an open d shell can be several times too narrow."]}, "run_times": {"this_property": ["r²SCAN finite-difference Γ-point phonons with their ground state (24 atoms, 32 k-points, spin-polarised): 26 min on 16 vCPUs (AMD EPYC).", "r²SCAN single point with Berry-phase polarisation, 73 runs (24 atoms, 60 k-points, spin-polarised): 59 s to 2.0 min each on 16 vCPUs, summing to 90 min.", "HSE06 single point (24 atoms, 12 k-points, spin-polarised): 72 s on 16 vCPUs (AMD EPYC).", "HSE06 DFPT permittivity and Born charges with their ground state (24 atoms, 12 k-points, spin-polarised): 53 min on 32 vCPUs (AMD EPYC).", "PBEsol+U single point, 3 runs (24 atoms, spin-polarised): from 19 s (24 k-points) to 58 s (80 k-points) on 16 vCPUs (AMD EPYC), summing to 2.1 min.", "PBEsol+U single point with band energies, 4 runs (24 atoms, 80 k-points, spin-polarised): from 47 s (bands at 7 k-points) to 2.2 min (bands at 103 k-points) on 16 vCPUs (AMD EPYC), summing to 6.2 min.", "PBEsol+U DFPT permittivity and Born charges with their ground state (24 atoms, 12 k-points, spin-polarised): 6.7 min on 16 vCPUs (AMD EPYC).", "PBEsol+U DFPT permittivity and Born charges with their ground state (24 atoms, 32 k-points, 90-point k-mesh for the density and further k-points of its own for the field's response, spin-polarised): 4.0 min on 32 vCPUs (AMD EPYC).", "PBEsol+U relaxation (24 atoms, 24 k-points, spin-polarised, 4 steps): 24 s on 16 vCPUs (AMD EPYC).", "PBEsol+U DFPT Γ-point phonons, permittivity and Born charges with their ground state (24 atoms, 32 k-points, 110-point k-mesh for the density and further k-points of its own for the field's response, spin-polarised): 5.6 min on 32 vCPUs (AMD EPYC).", "Together these used 69 vCPU-hours."]}}